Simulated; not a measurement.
{"formula": "HfRhIrCu", "space_group": "Pmmm", "property": "orbital make-up of the electronic states", "method": {"name": "r²SCAN, with Löwdin's projections of the states", "program": "our DFT code", "known_error": "In our tests on 61 crystals, our DFT code and VASP agreed within 0.05 eV on a centre and 1 point on a share nine times in ten, but another choice of orbitals often changes a share by 10 to 60% of itself, and typically moves a centre by 0.1 eV, or by 0.3 for an early metal's d and 0.7 for a metal's p."}, "notes": ["Our DFT code projects the states on free atoms' orbitals, made orthogonal by Löwdin's method, and our own script averages over energy, so counts and shares are approximate.", "A shell's centre is the mean energy of the middle 80% of its filled states, over all its element's atoms, and its marks are the means around their 10% and 90% points. Its count includes its share of the bonds, so a formally empty shell has one too.", "Energies are from the Fermi level, and states are counted down to −12 eV, or −17 for Hf 5d. A shell may have gaps between its marks, so its centre is a mean and needn't be a level. Weight in a distant band can pull a mark far out, and the centre too.", "Densities of states are of both spins, and are converged to about 5%, except beside narrow peaks and in dips. Those at the Fermi level are averaged over about 0.1 eV, so beside a steep edge they take in its tail.", "The rest of the states lies in shells that aren't named, such as most elements' outer s, or in no orbital, as between the atoms. Most metals' empty p shells aren't projected on, so their neighbours' counts and shares take in part of that weight.", "These states are calculated without spin–orbit coupling, which would split Hf 5d and Ir 5d."], "values": {"filled_shells": {"Hf 5d": {"electrons_per_atom": 3.0, "centre_eV": -3.17, "lower_mark_eV": -5.3, "upper_mark_eV": -0.8}, "Rh 4d": {"electrons_per_atom": 8.4, "centre_eV": -2.48, "lower_mark_eV": -4.7, "upper_mark_eV": -0.5}, "Ir 5d": {"electrons_per_atom": 8.1, "centre_eV": -2.65, "lower_mark_eV": -4.8, "upper_mark_eV": -0.5}, "Cu 3d": {"electrons_per_atom": 9.6, "centre_eV": -2.85, "lower_mark_eV": -4.2, "upper_mark_eV": -1.5}}, "states_at_the_fermi_level_per_eV_per_atom": 0.9, "mean_states_per_eV_per_atom_in_ranges_from_the_fermi_level": {"−1.5 to 0 eV": 1.08, "−0.3 to 0 eV": 1.17, "0 to 0.3 eV": 0.44, "0 to 1.5 eV": 0.21}, "shares_at_the_fermi_level_percent": {"Ir 5d": 37, "Rh 4d": 33, "Cu 3d": 13, "Hf 5d": 7, "the rest": 10}, "states_at_the_fermi_level_per_eV_per_atom_of_its_element": {"Hf 5d": 0.25, "Rh 4d": 1.19, "Ir 5d": 1.33, "Cu 3d": 0.47}}, "structure": {"cell": {"a": 3.684, "b": 3.98, "c": 4.014}, "sites": [["Hf", "1a", 0, 0, 0], ["Rh", "1f", 0.5, 0.5, 0], ["Ir", "1d", 0.5, 0, 0.5], ["Cu", "1g", 0, 0.5, 0.5]], "relaxed_in": "r²SCAN", "starting_structure": "a calculated one from the Alexandria database"}, "ground_state": {"method": "r²SCAN", "program": "our DFT code", "energy_above_hull_meV_per_atom": 25, "magnetic_order": "none"}, "notes_on_the_results": {"notes": ["Within 1.5 eV of the Fermi level the density of states, per eV and atom and averaged over about 0.1 eV, is highest (1.49) at the lower end of that range. Within 1.5 eV of the Fermi level it is lowest (0.082) at +0.90 eV."]}, "run_times": {"this_property": ["Our DFT code, r²SCAN single point with density of states (4 atoms, 810 k-points, 4,896-point k-mesh for the density of states): 48 s on 4 vCPUs (AMD EPYC)."]}}